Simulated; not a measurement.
{"formula": "Ca2MnWO6", "space_group": "R3", "property": "relaxed structure and formation energy", "method": {"name": "r²SCAN+U (U = 1.7 eV on Mn and 3 eV on W)", "program": "dft", "known_error": "On oxides and halides with a U in our tests, it missed measured formation enthalpies by 0.03 eV per atom and volumes by 1% on average. Its competing phases and elements may have used one too. Put on one zero, their energies agreed within 0.13 meV per atom in nine of ten, but about one magnetic run in fifty ended in another state."}, "notes": ["A learned potential took the relaxation's first steps, and DFT finished it. No distortion of lower symmetry was looked for, except any that an order of spins or orbitals brings, so the crystal may be unstable against one.", "The values with spin–orbit coupling rest on a further run, with no atom moved and the spins started along c. All the others leave it out.", "The hull is built from a list of measured and predicted phases of these elements, in the same method. Most of those were relaxed by a learned potential and then loosely by DFT, which in a few left the potential's cell as it was.", "The energies of the metals with a U, and of O₂, F₂ and Cl₂, each have a shift that is fitted to measured formation enthalpies.", "A label such as Ca1 counts that element's sites, in the structure's order.", "The formation energy is relative to fcc Ca, Mn's fitted energy, W's fitted energy and O₂'s fitted energy.", "The relaxed crystal is itself among the listed phases, one from the Materials Project.", "Its gap is called direct or indirect in the zone of the magnetic cell, which is twice as large as the crystal's primitive cell and folds its bands.", "The formation energy isn't corrected for spin–orbit coupling.", "In our tests on oxides of divalent Mn or Ni, the gap in r²SCAN with a U was mostly too narrow, by up to 1.8 eV.", "With spin–orbit coupling a gap in r²SCAN+U is usually too narrow, so it needn't be nearer the real one than the gap without.", "r²SCAN+U can choose the wrong magnetic order, or give one to a crystal that really has none."], "values": {"formation_energy_eV_per_atom": -2.763, "energy_above_hull_meV_per_atom": 25, "band_gap_eV": 2.46, "gap_is_direct": false, "least_direct_gap_eV": 2.52, "density_g_per_cm3": 5.58, "volume_Å3_per_atom": 12.35, "magnetic_order": "antiferromagnetic", "kind_of_order_is_decided_in_this_method": true, "net_moment_μB_per_formula_unit": 0.0, "band_gap_with_spin_orbit_eV": 2.34, "dimensions_of_bonding": 3, "is_polar": true, "nearest_neighbours_Å": {"W–O": 1.89, "Mn–O": 2.09, "Ca–O": 2.29}, "neighbours": {"Ca1": "6 O (3 at 2.29 and 3 at 2.49 Å) [6 more O at 3.26 to 3.34 Å]", "Ca2": "6 O (3 at 2.35 and 3 at 2.44 Å) [6 more O at 3.29 to 3.31 Å]", "Mn": "6 O (3 at 2.09 and 3 at 2.25 Å) [MnO₆ octahedron, angles 84 to 100°]", "W": "6 O (3 at 1.89 and 3 at 1.97 Å) [WO₆ octahedron, angles 85 to 96°]", "O1": "1 W at 1.89 Å, 1 Mn at 2.25 Å and 2 Ca at 2.35 and 2.49 Å", "O2": "1 W at 1.97 Å, 1 Mn at 2.09 Å and 2 Ca at 2.29 and 2.44 Å"}, "shortest_distances_of_other_pairs_Å": {"Ca–W": 3.13, "Ca–Mn": 3.22, "Mn–W": 3.9, "Ca–Ca": 3.95}, "lowest_mixture_of_other_formulas": [{"formula": "Ca3WO6", "space_group": "R-3", "share_of_atoms": 0.5, "formation_energy_eV_per_atom": -3.064, "structure_is_from": "the Materials Project"}, {"formula": "CaWO4", "space_group": "I4_1/a", "share_of_atoms": 0.3, "formation_energy_eV_per_atom": -2.815, "structure_is_from": "the Materials Project"}, {"formula": "MnO", "space_group": "Fm-3m", "share_of_atoms": 0.2, "formation_energy_eV_per_atom": -1.97, "structure_is_from": "the Materials Project"}], "energy_above_that_mixture_meV_per_atom": 8}, "structure": {"cell": {"a": 5.558, "c": 13.85}, "sites": [["Ca", "3a", 0, 0, 0], ["Ca", "3a", 0, 0, 0.4999], ["Mn", "3a", 0, 0, 0.2327], ["W", "3a", 0, 0, 0.7256], ["O", "9b", 0.0129, 0.418, 0.4625], ["O", "9b", 0.0888, 0.7211, 0.3035]], "relaxed_in": "r²SCAN+U (U = 1.7 eV on Mn and 3 eV on W)", "before_relaxation": {"source": "a calculated one from the Materials Project", "space_group": "R3", "cell": {"a": 5.621, "c": 14.162}, "sites": [["Ca", "3a", 0, 0, 0], ["Ca", "3a", 0, 0, 0.4986], ["Mn", "3a", 0, 0, 0.2284], ["W", "3a", 0, 0, 0.7212], ["O", "9b", 0.012, 0.4141, 0.4592], ["O", "9b", 0.0858, 0.7187, 0.3005]]}}, "notes_on_the_results": {"notes": ["Through its 6 O, Ca1 shares a face with 1 Mn, edges with 3 W, and corners with 6 Ca (Ca–O–Ca 109 to 113°) and 3 Mn. Through its 6 O, Ca2 shares a face with 1 W, edges with 3 Mn, and corners with 6 Ca (Ca–O–Ca 109 to 113°) and 3 W. Through its 6 O, Mn shares a face with 1 Ca, edges with 3 Ca, and corners with 3 Ca and 6 W. Through its 6 O, W shares a face with 1 Ca, edges with 3 Ca, and corners with 3 Ca and 6 Mn.", "The crystal lies 25 meV per atom above another structure of this formula, one from the Materials Project in space group P2_1/c. That structure has a formation energy of −2.788 eV per atom and 12.0 Å³ per atom, and is listed with 20 atoms in its primitive cell. On its own mesh of k-points, that structure's gap is 1.9 eV in r²SCAN+U (a full calculation may find another magnetic order, and a gap that differs by about 1 eV). The Materials Project or the COD lists a sample in that space group.", "The Ca₃WO₆ in the mixture lies 8 meV per atom below a measured form, which is in space group P2_1/c (COD 1563081).", "Occupations of the d shells' natural orbitals, out of 1 for each spin, with U = 1.7 eV on Mn and 3 eV on W: Mn, majority 0.99 × 3, 0.98 × 2 and minority 0.09 × 2, 0.04, 0.03 × 2; W, 0.40 × 2, 0.35, 0.34, 0.33 in both spins."]}, "run_times": {"relaxation_and_ground_state": ["r²SCAN+U single point, 6 runs (spin-polarised): from 8 s (10 atoms, 4×4×4 k-mesh, light settings) to 29 s (20 atoms, 32 k-points, light settings) on 4 vCPUs, summing to 1.7 min.", "r²SCAN+U single point, 2 runs (spin-polarised): 8 s (10 atoms, 400 k-points) and 43 s (20 atoms, 200 k-points) on 16 vCPUs (AMD EPYC).", "r²SCAN+U relaxation (10 atoms, 4×4×4 k-mesh, spin-polarised, 7 steps): 43 s on 4 vCPUs (AMD EPYC 7R43).", "r²SCAN+U single point with band energies, 3 runs (20 atoms, 200 k-points, spin-polarised): from 53 s (bands at 75 k-points) to 2.5 min (bands at 155 k-points) on 16 vCPUs, summing to 4.8 min.", "r²SCAN+U single point with band energies (20 atoms, 24 k-points, bands at 13 k-points, spin-polarised): 50 s on 4 vCPUs (Intel Xeon Platinum 8488C).", "r²SCAN+U+SOC single point with band energies, 2 runs (20 atoms, 24 k-points): 99 s (bands at 13 k-points) and 42 min (with a search for the band edges over many further k-points) on 16 vCPUs.", "Together these used 13 vCPU-hours."]}}